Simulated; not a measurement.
{"material": "amorphous Co₃₈Ni₃₃B₂₉", "nominal_atomic_percent": {"B": 29.0, "Co": 38.0, "Ni": 33.0}, "how_its_cells_were_made": "The learned potential PET-OMat-S 1.0 cooled 4 melts of about 100 atoms (starting temperature 2500 to 2600 K) at 68 to 72 K/ps, with its pressure corrected to DFT's, to 45% of their starting temperature, and then to 300 K in a few ps. VASP, in r²SCAN at one k-point, with collinear spin from a ferromagnetic start, then relaxed each glass's atoms and volume at 0 K. So fast a quench leaves more disorder than a real glass has, and the composition may really crystallise or unmix.", "cell": "Number 3 of 4. One cell's values scatter about the glass's.", "atoms_in_the_cell": {"B": 29, "Co": 37, "Ni": 33}, "structure": {"method": "A learned potential's quench, relaxed in r²SCAN by VASP.", "cubic_cell_side_angstrom": 9.685, "positions_angstrom": {"B": [[2.78, 5.78, 3.74], [3.17, 1.85, 8.95], [5.9, 4.04, 3.75], [9.15, 5.75, 5.72], [8.4, 0.44, 8.43], [9.28, 8.48, 0.96], [2.4, 6.06, 9.04], [3.88, 8.86, 7.06], [7.93, 8.92, 2.05], [4.57, 0.64, 2.13], [5.99, 2.59, 7.74], [7.85, 9.47, 5.48], [0.87, 8.36, 6.69], [8.75, 7.31, 9.3], [0.96, 4.89, 4.25], [5.55, 7.21, 4.74], [2.75, 2.69, 3.48], [5.13, 5.22, 8.97], [7.38, 3.14, 6.74], [4.09, 4.36, 0.8], [7.66, 2.41, 1.26], [0.7, 1.93, 6.61], [1.12, 6.18, 2.81], [3.62, 9.63, 5.36], [0.44, 3.7, 8.55], [1.02, 0.11, 3.29], [4.16, 3.5, 6.56], [2.43, 7.71, 0.05], [9.63, 5.13, 1.81]], "Co": [[1.04, 1.85, 2.17], [5.51, 8.94, 8.46], [2.31, 2.96, 7.35], [2.41, 7.53, 7.63], [5.89, 8.01, 1.55], [5.21, 6.97, 7.11], [5.66, 5.62, 1.23], [4.12, 4.37, 2.87], [3.7, 8.64, 1.43], [4.85, 2.17, 3.39], [1.22, 1.61, 9.21], [3.0, 9.45, 8.96], [1.67, 8.98, 4.97], [9.38, 0.25, 6.7], [8.74, 0.65, 3.48], [9.42, 6.9, 7.45], [6.95, 1.01, 6.93], [7.19, 8.28, 3.82], [6.88, 6.42, 8.85], [7.64, 4.33, 5.04], [3.62, 7.54, 5.36], [1.49, 9.4, 1.26], [1.4, 6.51, 5.37], [4.5, 3.29, 8.81], [5.76, 2.8, 5.54], [9.47, 3.22, 0.77], [9.4, 3.4, 3.46], [0.34, 3.81, 5.85], [5.64, 8.92, 5.97], [7.17, 6.52, 5.84], [7.48, 8.81, 0.03], [7.26, 2.65, 3.29], [7.71, 4.49, 1.91], [8.42, 4.76, 7.35], [6.6, 0.74, 2.02], [8.99, 5.93, 3.71], [7.11, 3.96, 9.27]], "Ni": [[0.83, 6.92, 0.91], [2.12, 0.47, 6.92], [4.9, 5.23, 5.13], [4.45, 6.77, 3.12], [3.45, 1.96, 5.31], [1.75, 4.22, 2.45], [7.59, 8.39, 7.36], [4.82, 9.04, 3.69], [8.92, 0.83, 0.83], [0.43, 8.82, 8.79], [2.31, 7.72, 3.13], [2.66, 4.2, 5.03], [3.26, 2.49, 1.39], [9.64, 8.14, 2.94], [8.85, 2.37, 7.92], [5.96, 4.61, 7.21], [3.6, 5.25, 7.47], [1.17, 1.73, 4.65], [4.74, 0.97, 0.26], [8.03, 6.84, 1.51], [6.9, 1.53, 9.29], [9.15, 5.34, 9.5], [4.33, 7.05, 9.32], [2.15, 4.11, 9.59], [5.72, 3.08, 1.38], [8.49, 2.06, 5.38], [2.98, 6.02, 1.34], [9.08, 7.91, 5.3], [2.92, 0.64, 3.28], [4.46, 1.24, 7.36], [6.58, 5.92, 3.45], [6.51, 0.83, 4.5], [1.26, 5.22, 7.6]]}}, "density": {"method": "The volume that VASP's r²SCAN gave after the learned potential's quench.", "known_error": "Against 31 measured amorphous metals it was 3% high on average, and its root-mean-square error in a change was 9%.", "g_per_cm3": 8.1}}